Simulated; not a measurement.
{"series": "Mg on Be's site in BeO, at each charge, as a scatterer of heat", "what_changes": "the charge", "about": "These values are gathered from the members' own records, and the series may have further members that aren't given here. A pair of members is compared in the methods that have both. The methods disagree on it if two put it in opposite orders, each by more than any stated margin, and it's otherwise too close to tell if one is within that margin. Signs are counted likewise. A percentage is null where the mean size is within the margin. Agreement between methods doesn't show that they're right.", "quantities": [{"quantity": "the thermal resistivity that 1e20 defects per cm³ add at 300 K, in m K/kW", "methods_and_checks": ["Each value is from VASP's force constants in that method, our T-matrix for one defect, and phono3py's Boltzmann equation, with our own sum over the three lowest branches. HSE06 and PBEsol take part of their force constants from r²SCAN, so the three aren't independent. Scattering by free carriers is left out, and for dopants that give them the measured added resistivity is typically four times r²SCAN's. For other impurities r²SCAN's is typically off by a factor of 1.6, either way. Both missed our pass mark of 1.5. Defects nearly always lower the conductivity, so the tally of signs says little here."], "members": [{"member": "a charge of 0", "r²SCAN": 2.29, "HSE06": 2.21, "PBEsol": 2.18}, {"member": "a charge of −2", "r²SCAN": 9.01, "HSE06": 8.4, "PBEsol": 7.86}], "agreement": {"all methods": {"on_each_member's_sign": {"agree": 2, "disagree": 0}, "on_each_pair's_order": {"agree": 1, "disagree": 0}}, "HSE06 against r²SCAN": {"on_each_member's_sign": {"agree": 2, "disagree": 0}, "on_each_pair's_order": {"agree": 1, "disagree": 0}, "mean_difference": -0.345, "mean_absolute_difference_as_percent_of_the_mean_size": 6.1, "mean_absolute_difference_in_changes_between_members_as_percent_of_their_mean_size": 7.9}, "PBEsol against r²SCAN": {"on_each_member's_sign": {"agree": 2, "disagree": 0}, "on_each_pair's_order": {"agree": 1, "disagree": 0}, "mean_difference": -0.63, "mean_absolute_difference_as_percent_of_the_mean_size": 11.2, "mean_absolute_difference_in_changes_between_members_as_percent_of_their_mean_size": 15.5}}}, {"quantity": "the fall in the conductivity, as a mean over directions, at 300 K with 1e20 defects per cm³, in per cent", "methods_and_checks": ["Each value is from VASP's force constants in that method, our T-matrix for one defect, and phono3py's Boltzmann equation, with our own sum over the three lowest branches. HSE06 and PBEsol take part of their force constants from r²SCAN, so the three aren't independent. Scattering by free carriers is left out, and for dopants that give them the measured added resistivity is typically four times r²SCAN's. For other impurities r²SCAN's is typically off by a factor of 1.6, either way. Both missed our pass mark of 1.5. Defects nearly always lower the conductivity, so the tally of signs says little here."], "members": [{"member": "a charge of 0", "r²SCAN": 44.3, "HSE06": 45.5, "PBEsol": 44.4}, {"member": "a charge of −2", "r²SCAN": 75.8, "HSE06": 76.0, "PBEsol": 74.2}], "agreement": {"margin": 1.0, "all methods": {"on_each_member's_sign": {"agree": 2, "disagree": 0}, "on_each_pair's_order": {"agree": 1, "disagree": 0}}, "HSE06 against r²SCAN": {"on_each_member's_sign": {"agree": 2, "disagree": 0}, "on_each_pair's_order": {"agree": 1, "disagree": 0}, "mean_difference": 0.7, "mean_absolute_difference_as_percent_of_the_mean_size": 1.2, "mean_absolute_difference_in_changes_between_members_as_percent_of_their_mean_size": 3.2}, "PBEsol against r²SCAN": {"on_each_member's_sign": {"agree": 2, "disagree": 0}, "on_each_pair's_order": {"agree": 1, "disagree": 0}, "mean_difference": -0.75, "mean_absolute_difference_as_percent_of_the_mean_size": 1.4, "mean_absolute_difference_in_changes_between_members_as_percent_of_their_mean_size": 5.4}}}, {"quantity": "the guest's mean stiffness against being moved alone, as a change in per cent from that of the atom that it replaces", "methods_and_checks": ["Each value is from VASP's force constants in that method, our T-matrix for one defect, and phono3py's Boltzmann equation, with our own sum over the three lowest branches. HSE06 and PBEsol take part of their force constants from r²SCAN, so the three aren't independent. Scattering by free carriers is left out, and for dopants that give them the measured added resistivity is typically four times r²SCAN's. For other impurities r²SCAN's is typically off by a factor of 1.6, either way. Both missed our pass mark of 1.5."], "members": [{"member": "a charge of 0", "r²SCAN": 35.0, "HSE06": 29.0, "PBEsol": 27.0}, {"member": "a charge of −2", "r²SCAN": 27.0, "HSE06": 21.0, "PBEsol": 19.0}], "agreement": {"margin": 2.0, "all methods": {"on_each_member's_sign": {"agree": 2, "disagree": 0}, "on_each_pair's_order": {"agree": 1, "disagree": 0}}, "HSE06 against r²SCAN": {"on_each_member's_sign": {"agree": 2, "disagree": 0}, "on_each_pair's_order": {"agree": 1, "disagree": 0}, "mean_difference": -6.0, "mean_absolute_difference_as_percent_of_the_mean_size": 19.4, "mean_absolute_difference_in_changes_between_members_as_percent_of_their_mean_size": 0.0}, "PBEsol against r²SCAN": {"on_each_member's_sign": {"agree": 2, "disagree": 0}, "on_each_pair's_order": {"agree": 1, "disagree": 0}, "mean_difference": -8.0, "mean_absolute_difference_as_percent_of_the_mean_size": 25.8, "mean_absolute_difference_in_changes_between_members_as_percent_of_their_mean_size": 0.0}}}]}